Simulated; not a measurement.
{"material": "amorphous Ga₂O₃", "defect": "Zn in place of Ga", "method": "These results are calculated by density functional theory, in the hybrid HSE06 unless a key names another functional. The film is modelled by 6 periodic cells, with no surface, which were chosen from 8 for a low energy and a wide gap. First the learned potential PET-MAD-S 1.6 quenched them from the melt at about 50 K/ps, with springs to keep hot anions from pairing. r²SCAN then aged each by keeping whichever of over 100 local disturbances lowered it, and r²SCAN+rVV10 relaxed it to zero stress. Plain r²SCAN then relaxed its atoms once more. Each site is a random Ga atom of a cell. The film only relaxes about the defect, and isn't melted or annealed with it, so an impurity that was there during growth may be bonded otherwise. Our plane-wave PAW DFT code relaxed each charge at fixed volume and spin, first in r²SCAN (500 eV) from distorted starts and from the neighbouring charges' structures, and then in HSE06 (450 eV) from the best of those, at the k-point (¼, ¼, ¼), with Γ too for the band edges. Spin–orbit coupling and zero-point motion are left out. Charged cells have Kumagai and Oba's correction, and vertical levels that of Gake et al., both in our own code, with the film's dielectric constants from perturbation theory in r²SCAN, at Γ in one to three of its cells.", "known_error": "In our tests, mostly on vacancies, H and main-group guests in oxides and nitrides, a site's thermodynamic level in HSE06 moved by 0.05 eV in VASP at the same structures (root mean square), by 0.2 in a cell four times as large, and by 0.2 with 60% more starts, which moved a mean of six sites by 0.1. Most hardly moved, and a few by 1 eV or more. Those starts moved HSE06's vertical levels by 0.4 eV, and formation energies in both HSE06 and r²SCAN by 0.2, apart from two sites in Si₃N₄. Where we compared them, HSE06's gaps of such cells lay from about 1.5 eV under measured ones (SiO₂ and AlN) to about 1 over (Nb₂O₅), so whether a level near an edge is in a real film's gap isn't settled.", "check_against_measurements": "In HSE06, eleven vertical levels in amorphous oxides were 0.9 eV from measured absorption, photoemission and detrapping energies (root mean square), which misses our bar of 0.6, though an absorption also has the attraction that these leave out. The error in a change was 1.2 eV, against 2.1 for predicting none. HSE06's thermodynamic levels in two silicate glasses failed against redox potentials in melts: under 80% of pairs were in order, and changes were worse than predicting none. A melt compensates each charge and these cells don't, and the errors follow the defect's charge, by about 1 eV for each unit.", "definitions": "A level is the Fermi level at which two relaxed charges are equal in energy, whatever barrier lies between them. A vertical level keeps the atoms of its first charge, and has no attraction between electron and hole. Each method's edges are its own highest filled and lowest empty levels of the same cell with nothing added. They can be tail states, and they and the film's own traps can lie on the miscoordinated atoms that a fast quench leaves. U is the level at which a charge gains an electron less that at which it loses one. It is given only at sites where every carrier is on or beside the defect, and the spin on the Zn changes in both steps with no bond between anions made or broken, so its mean needn't be the difference of the mean levels. A carrier counts as spread if under about half of it lies in a sphere of 15 atoms' volume. So small a cell can't hold a shallow, hydrogen-like state. A state with no unpaired electron is spin-restricted. Each method has its own state of each charge, which is the lowest that it found, except that one with a spread carrier has to be 0.7 eV lower to count, and one with a carrier trapped elsewhere 0.5 eV. Charges that weren't tried can be lower, as the film itself can trap further carriers. A bond is any contact within 0.45 Å of the covalent radii's sum that no third atom bridges at over 80°. Formation energies have the Fermi level at the method's own valence edge, and exchange atoms with hcp Zn and α-Ga. They leave out what the glass itself gained, where undoing the defect shows a gain. If the Zn held all the change, its formal valence would be the charge plus 3. An atom's spin or share is that in its Voronoi cell.", "charges_tried": ["0", "−1"], "site": "2 of 6", "place_angstrom": [5.76, 6.94, 7.0], "bonds_of_the_Ga_that_was_there_in_r2scan": "O at 1.90, O at 1.91, O at 1.92, O at 1.94, O at 1.99 Å", "the_host_cells_atoms_by_number_of_bonds_in_r2scan": {"Ga": {"4": 19, "5": 19, "6": 4}, "O": {"2": 2, "3": 53, "4": 8}}, "structure_before_relaxing_made_from_the_r2scan_host": {"lattice_angstrom": [[10.772, 0.074, 0.26], [0.074, 10.744, 0.221], [0.26, 0.223, 10.659]], "positions_angstrom": {"Ga1": [8.66, 9.15, 8.93], "Ga2": [5.09, 0.14, 0.2], "Ga3": [2.61, 4.61, 4.23], "Ga4": [6.27, 3.37, 10.54], "Ga5": [1.39, 2.46, 10.1], "Ga6": [2.58, 6.67, 6.36], "Ga7": [7.23, 2.0, 4.93], "Ga8": [5.84, 1.56, 8.2], "Ga9": [10.03, 5.46, 1.34], "Ga10": [8.7, 2.37, 1.81], "Ga11": [0.92, 3.1, 2.36], "Ga12": [4.63, 1.23, 5.63], "Ga13": [4.9, 5.85, 9.79], "Ga14": [5.24, 5.26, 2.27], "Ga15": [0.95, 8.96, 5.02], "Ga16": [7.4, 4.46, 7.57], "Ga17": [3.65, 9.39, 5.98], "Ga18": [5.61, 9.08, 8.8], "Ga19": [10.11, 10.98, 7.26], "Ga20": [9.74, 5.95, 9.29], "Ga21": [10.93, 10.79, 10.36], "Ga22": [0.41, 8.39, 1.91], "Ga23": [4.31, 2.28, 2.69], "Ga24": [1.49, 1.57, 4.85], "Ga25": [3.27, 7.55, 3.47], "Ga26": [2.95, 7.79, 0.25], "Ga27": [2.09, 5.26, 9.38], "Ga28": [6.81, 7.63, 3.38], "Ga29": [5.12, 10.07, 3.13], "Ga30": [4.14, 4.08, 7.22], "Ga31": [7.16, 9.95, 5.97], "Ga32": [2.99, 10.2, 9.19], "Ga33": [10.86, 6.23, 4.3], "Ga34": [8.72, 1.88, 9.46], "Ga35": [8.7, 7.21, 5.88], "Ga36": [10.79, 3.38, 7.6], "Ga37": [7.86, 4.56, 4.27], "Ga38": [0.92, 8.17, 8.23], "Ga39": [8.25, 9.91, 1.34], "Ga40": [9.87, 0.3, 3.76], "Ga41": [7.17, 7.0, 0.48], "O42": [4.91, 7.31, 8.68], "O43": [9.12, 5.75, 4.71], "O44": [6.49, 4.9, 9.56], "O45": [9.9, 7.72, 8.8], "O46": [0.0, 9.32, 3.41], "O47": [5.4, 2.18, 4.23], "O48": [10.19, 9.26, 0.9], "O49": [7.25, 8.33, 9.73], "O50": [1.88, 8.6, 6.65], "O51": [7.67, 6.41, 7.15], "O52": [7.63, 8.35, 4.84], "O53": [10.49, 6.78, 2.52], "O54": [9.76, 1.83, 7.86], "O55": [1.87, 6.68, 4.57], "O56": [4.22, 7.48, 5.95], "O57": [7.63, 2.39, 0.34], "O58": [6.4, 0.94, 6.41], "O59": [3.78, 5.7, 3.22], "O60": [2.92, 0.62, 5.48], "O61": [0.81, 2.96, 5.79], "O62": [2.79, 2.83, 3.59], "O63": [4.08, 10.0, 7.77], "O64": [4.41, 2.29, 7.21], "O65": [3.24, 6.23, 10.67], "O66": [2.99, 4.82, 6.01], "O67": [8.68, 9.83, 7.24], "O68": [0.93, 4.59, 3.46], "O69": [6.25, 10.74, 9.34], "O70": [5.49, 6.38, 0.83], "O71": [2.75, 9.14, 4.31], "O72": [7.65, 3.6, 5.84], "O73": [6.44, 10.37, 1.71], "O74": [6.34, 8.75, 7.12], "O75": [7.81, 8.09, 1.88], "O76": [0.24, 10.02, 8.37], "O77": [5.3, 10.18, 4.97], "O78": [8.8, 10.69, 10.13], "O79": [8.27, 0.46, 4.75], "O80": [1.9, 0.68, 9.81], "O81": [10.39, 1.86, 10.51], "O82": [0.31, 10.75, 5.48], "O83": [5.05, 8.21, 3.03], "O84": [5.1, 2.04, 10.06], "O85": [1.62, 6.39, 7.92], "O86": [5.66, 5.04, 6.9], "O87": [9.98, 3.72, 1.88], "O88": [4.32, 9.54, 10.5], "O89": [10.46, 7.62, 5.7], "O90": [0.43, 1.56, 3.26], "O91": [6.69, 5.75, 3.37], "O92": [9.4, 4.57, 8.15], "O93": [3.77, 4.57, 8.93], "O94": [4.09, 0.6, 1.95], "O95": [7.28, 2.7, 8.48], "O96": [0.46, 5.71, 10.17], "O97": [2.0, 8.68, 9.66], "O98": [8.96, 0.56, 2.13], "O99": [8.76, 5.98, 10.94], "O100": [7.85, 2.97, 3.35], "O101": [5.19, 3.55, 1.62], "O102": [2.24, 8.05, 1.91], "O103": [1.3, 3.58, 8.66], "O104": [1.89, 3.05, 0.83], "Zn105": [5.76, 6.94, 7.0]}}, "gap_in_hse06_ev": 3.72, "gap_in_r2scan_ev": 2.51, "levels": [{"charges": "0/−1", "above_valence_edge_in_hse06_ev": 0.94, "below_conduction_edge_in_hse06_ev": 2.78, "above_valence_edge_in_r2scan_ev": 0.52, "notes_on_hse06": ["Here the spin changes on the atoms beside the Zn, and hardly on the Zn itself."]}], "vertical_levels": [{"from_charge": "0", "to_charge": "−1", "above_valence_edge_in_hse06_ev": 2.97, "below_conduction_edge_in_hse06_ev": 0.75}, {"from_charge": "−1", "to_charge": "0", "above_valence_edge_in_hse06_ev": -0.06, "below_conduction_edge_in_hse06_ev": 3.78, "notes_on_hse06": ["Here it lies within the valence band."]}], "states_in_hse06": [{"charge": "0", "unpaired_electrons": 1, "carriers": "on or beside the defect", "lowest_of_the_charges_tried_at_fermi_levels": "below 0.94 eV", "formation_energy_in_r2scan_ev": 2.9, "bonds_of_the_added_Zn": "O at 2.00, O at 2.03, O at 2.04, O at 2.06, O at 2.17 Å", "atoms_with_most_spin": [{"atom": "O86", "spin": 0.55, "from_the_added_atom_angstrom": 2.2, "bonds": "Ga at 1.87, Ga at 1.92, Zn at 2.17 Å"}, {"atom": "O44", "spin": 0.43, "from_the_added_atom_angstrom": 3.3, "bonds": "Ga at 1.85, Ga at 1.88 Å"}], "other_minima": [{"uncorrected_energy_over_this_in_hse06_ev": 0.09, "unpaired_electrons": 1}], "unpaired_electrons_tried_in_either_method": [1], "starts": {"HSE06": 4, "r²SCAN": 10}, "largest_force_ev_per_angstrom": 0.051, "relaxed_positions_of_atoms_that_moved_over_0.15_angstrom": {"Ga1": [8.37, 9.13, 8.72], "Ga16": [7.64, 4.37, 7.44], "Ga19": [10.27, 11.03, 7.3], "Ga30": [4.11, 3.98, 7.38], "O49": [7.19, 8.41, 9.88], "O51": [7.76, 6.29, 7.07], "O61": [1.0, 2.99, 5.85], "O66": [3.22, 4.86, 6.05], "O67": [8.83, 9.94, 7.16], "O74": [6.67, 8.84, 7.38], "O76": [0.47, 10.11, 8.35], "O86": [5.78, 4.83, 7.41]}}, {"charge": "−1", "unpaired_electrons": 0, "lowest_of_the_charges_tried_at_fermi_levels": "above 0.94 eV", "formation_energy_in_r2scan_ev": 3.42, "correction_included_in_hse06_ev": 0.15, "bonds_of_the_added_Zn": "O at 1.91, O at 1.92, O at 1.94, O at 2.07 Å", "other_minima": [{"uncorrected_energy_over_this_in_hse06_ev": 0.1, "unpaired_electrons": 0}], "unpaired_electrons_tried_in_either_method": [0], "starts": {"HSE06": 2, "r²SCAN": 6}, "largest_force_ev_per_angstrom": 0.026, "relaxed_positions_of_atoms_that_moved_over_0.15_angstrom": {"Ga17": [3.51, 9.46, 5.98], "Ga20": [9.56, 5.97, 9.13], "Ga34": [8.94, 2.54, 9.33], "Ga35": [8.7, 7.08, 5.98], "Ga36": [11.03, 3.28, 7.64], "O42": [4.69, 7.43, 8.78], "O51": [8.29, 6.1, 7.49], "O52": [7.58, 8.19, 4.96], "O56": [4.04, 7.59, 5.79], "O57": [7.68, 2.56, 0.27], "O86": [5.77, 5.13, 6.8], "O92": [9.6, 4.19, 8.53], "O93": [3.78, 4.71, 8.79], "O96": [0.4, 5.7, 10.03], "O103": [1.52, 3.49, 8.69], "Zn105": [5.51, 7.02, 6.92]}}]}